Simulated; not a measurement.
{"formula": "TlEuMo2O8", "space_group": "P4/nnc", "property": "magnetic ground state among collinear orders", "method": {"name": "r²SCAN", "program": "dft", "known_error": "On compounds whose moments are Eu's in our tests, it told rightly whether a magnet has a net moment or is an antiferromagnet in 40 of 65, gave a net moment to 25 of the 51 antiferromagnets, and gave moments to all 6 that have no magnetic order. Its competing phases and elements may have used any of our builds. Put on one zero, their energies agreed within 0.13 meV per atom in nine of ten, but about one magnetic run in fifty ended in another state."}, "notes": ["The moments are spins alone, and a site's is that within a sphere whose radius is about 0.4 of its atom's shortest bond.", "The values with spin–orbit coupling rest on a further run, with no atom moved and the spins started along c. All the others leave it out.", "r²SCAN puts Eu's filled 4f levels too high, which narrows the gap of a compound of divalent Eu or closes it, and its volume can be 5% too small. It also binds trivalent Eu too weakly, by about 0.6 eV for each Eu atom beyond its usual error, in our test against measurement.", "Beside the open 4f shell of trivalent Ce, Eu or Yb, the gap in r²SCAN usually opens at the 4f levels, and was 4 to 8 times too narrow in our tests on five oxides."], "caution": "Some of these results are doubtful; see the notes after them.", "values": {"magnetic_order": "ferromagnetic", "kind_of_order_is_decided_in_this_method": false, "net_moment_μB_per_formula_unit": 6.0, "magnetisation_T": 0.38, "site_moments_μB": {"Eu": 5.99}, "with_spin_orbit": {"sizes_of_spin_moments_μB": {"Eu": 5.96}, "net_spin_moment_μB_per_formula_unit": 5.98}, "without_it_on_the_same_k_points": {"sizes_of_spin_moments_μB": {"Eu": 5.99}, "net_spin_moment_μB_per_formula_unit": 6.0}, "list_of_orders": [{"order": "spins opposed in all of the Eu–Eu pairs at 6.26 Å and half at 6.49 Å", "energy_meV_per_magnetic_atom": -0.4}, {"order": "spins opposed in half of the Eu–Eu pairs at 6.26 Å and half at 6.49 Å", "energy_meV_per_magnetic_atom": -0.2}, {"order": "parallel spins", "energy_meV_per_magnetic_atom": 0}, {"order": "spins opposed in none of the Eu–Eu pairs at 6.26 Å and half at 6.49 Å", "energy_meV_per_magnetic_atom": 0.1}]}, "structure": {"origin_choice": 2, "cell": {"a": 6.261, "c": 9.482}, "sites": [["Tl", "2a", 0.25, 0.25, 0.25], ["Eu", "2b", 0.25, 0.25, 0.75], ["Mo", "4d", 0.25, 0.75, 0], ["O", "16k", 0.0537, 0.637, 0.1116]], "relaxed_in": "r²SCAN", "starting_structure": "a calculated one from the Materials Project"}, "ground_state": {"method": "r²SCAN", "program": "dft", "energy_above_hull_meV_per_atom": 0}, "notes_on_the_results": {"notes": ["By their coarse meshes of k-points, the list's energies can be several meV off.", "The lowest orders that were compared lie within 1 meV per magnetic atom of each other, so in this method the crystal would order only below about 10 K, if at all, unless other pairs of spins couple more strongly.", "Its Eu has a moment of about 6 μB, which marks it as trivalent, or nearly so. The real trivalent ion has no moment in its ground state, since its orbital moment, which is left out here, cancels its spin. r²SCAN also puts its one empty majority-spin 4f level at or just above the Fermi level, which closes any real gap or makes it far too narrow.", "The magnetic order is undecided, since the lowest states are too close to rank with confidence. One of them has opposed spins and no net moment, and the values are for another.", "No state is clearly lower than this one, of those found from five collinear starts. The list's distances and energies, per Eu, are from rougher runs with fewer k-points, on the structure relaxed from parallel spins. With the full k-points, and relaxed only where that promised a gain, the best other state lies 0.4 meV per Eu lower. That is so slight that parallel spins are shown by convention. The gap depends on the order: in r²SCAN and on the same k-points, another state, with opposed spins and no net moment, has a gap that is 0.16 eV wider. The list leaves out further states, from +0.2 up."]}}